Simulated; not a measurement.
{"formula": "Ta4Rh2N", "space_group": "Fd-3m", "property": "orbital make-up of the electronic states", "method": {"name": "r²SCAN, with Löwdin's projections of the states", "program": "our DFT code", "known_error": "In our tests on 61 crystals, our DFT code and VASP agreed within 0.05 eV on a centre and 1 point on a share nine times in ten, but another choice of orbitals often changes a share by 10 to 60% of itself, and typically moves a centre by 0.1 eV, or by 0.3 for an early metal's d and 0.7 for a metal's p."}, "notes": ["Our DFT code projects the states on free atoms' orbitals, made orthogonal by Löwdin's method, and our own script averages over energy, so counts and shares are approximate.", "A shell's centre is the mean energy of the middle 80% of its filled states, over all its element's atoms, and its marks are the means around their 10% and 90% points. Its count includes its share of the bonds, so a formally empty shell has one too.", "What a shell has below the lowest energy that is counted, as in the 2s bands of N, O and F, is left out, so its count can be short.", "Energies are from the Fermi level, and states are counted down to −12 eV. A shell may have gaps between its marks, so its centre is a mean and needn't be a level. Weight in a distant band can pull a mark far out, and the centre too.", "Densities of states are of both spins, and are converged to about 5%, except beside narrow peaks and in dips. Those at the Fermi level are averaged over about 0.1 eV, so beside a steep edge they take in its tail.", "The rest of the states lies in shells that aren't named, such as most elements' outer s, or in no orbital, as between the atoms. Most metals' empty p shells aren't projected on, so their neighbours' counts and shares take in part of that weight.", "These states are calculated without spin–orbit coupling, which would split Ta 5d."], "caution": "The crystal's structure or ground state is in some doubt; see the notes after the results.", "structure": {"origin_choice": 2, "cell": {"a": 11.842}, "sites": [["Ta", "16c", 0, 0, 0], ["Ta", "48f", 0.4426, 0.125, 0.125], ["Rh", "32e", 0.2126, 0.2126, 0.2126], ["N", "16d", 0.5, 0.5, 0.5]], "relaxed_in": "r²SCAN", "starting_structure": "a calculated one from the Alexandria database"}, "values": {"filled_shells": {"Ta 5d": {"electrons_per_atom": 3.8, "centre_eV": -2.98, "lower_mark_eV": -6.1, "upper_mark_eV": -0.4}, "Rh 4d": {"electrons_per_atom": 8.2, "centre_eV": -3.52, "lower_mark_eV": -5.1, "upper_mark_eV": -1.2}, "N 2p": {"electrons_per_atom": 4.1, "centre_eV": -6.44, "lower_mark_eV": -7.9, "upper_mark_eV": -3.9}}, "states_at_the_fermi_level_per_eV_per_atom": 0.62, "mean_states_per_eV_per_atom_in_ranges_from_the_fermi_level": {"−1.5 to 0 eV": 0.66, "−0.3 to 0 eV": 0.75, "0 to 0.3 eV": 0.83, "0 to 1.5 eV": 0.6}, "shares_at_the_fermi_level_percent": {"Ta 5d": 65, "Rh 4d": 27, "N 2p": 1, "the rest": 7}, "states_at_the_fermi_level_per_eV_per_atom_of_its_element": {"Ta 5d": 0.71, "Rh 4d": 0.58, "N 2p": 0.054}}, "ground_state": {"method": "r²SCAN", "program": "our DFT code", "energy_above_hull_meV_per_atom": 17, "magnetic_order": "ferromagnetic"}, "notes_on_the_results": {"notes": ["Within 1.5 eV of the Fermi level the density of states, per eV and atom and averaged over about 0.1 eV, is highest (0.99) at +0.25 eV. It stays above half of that from −1.03 to +0.68 eV. Within 1.5 eV of the Fermi level it is lowest (0.37) at −1.30 eV.", "The remaining notes are on the crystal's structure and ground state.", "DFT often gives a metal weak moments that the real one lacks, so this one's may not be real.", "Spin–orbit coupling takes the ground state's density of states at the Fermi level from 0.62 to 0.84 per eV per atom. So large a change may come from a sharp peak, and is then unreliable."]}, "run_times": {"this_property": ["Our DFT code, r²SCAN single point with density of states (28 atoms, 5×5×5 k-mesh, 10×10×10 k-mesh for the density of states, spin-polarised): 1.8 min on 16 vCPUs (Intel Xeon)."]}}